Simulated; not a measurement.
{"formula": "Rb3Pb2CeSe6", "space_group": "C2/m", "property": "relaxed structure and formation energy", "method": {"name": "r²SCAN+rVV10", "program": "dft", "known_error": "On compounds with a large volume per atom in our tests, it missed measured formation enthalpies by 0.06 eV per atom and volumes by 1.7% on average. Its competing phases and elements may have used any of our builds. Put on one zero, their energies agreed within 0.13 meV per atom in nine of ten, but about one magnetic run in fifty ended in another state."}, "notes": ["A learned potential took the relaxation's first steps, and DFT finished it. No distortion of lower symmetry was looked for, except any that an order of spins or orbitals brings, so the crystal may be unstable against one.", "The values with spin–orbit coupling rest on a further run, with no atom moved. All the others leave it out. In our tests on four compounds of Pb, formation energies lay 0.12 eV per atom below measured enthalpies on average without the coupling, and 0.03 below with it.", "The hull is built from a list of measured and predicted phases of these elements, in the same method. Most of those were relaxed by a learned potential and then loosely by DFT, which in a few left the potential's cell as it was.", "Without spin–orbit coupling, which lowers free atoms of Tl, Pb, Bi and Po, the cohesive energy is too high.", "The states at the Fermi level are averaged over about 0.1 eV.", "A label such as Rb1 counts that element's sites, in the structure's order.", "The formation energy is relative to bcc Rb, fcc Pb, fcc Ce and trigonal Se.", "Our list of phases has no other structure of this formula, so none was compared.", "r²SCAN leaves the 4f electron of trivalent Ce at the Fermi level, which can make an insulator a metal. A partly filled 4f shell has several states in r²SCAN, and a calculation can end in one that is up to 0.1 eV per atom above the lowest."], "structure": {"cell": {"a": 7.513, "b": 13.004, "c": 8.269, "beta": 107.55}, "sites": [["Rb", "2a", 0, 0, 0], ["Rb", "4g", 0, 0.3268, 0], ["Pb", "4h", 0, 0.1658, 0.5], ["Ce", "2d", 0, 0.5, 0.5], ["Se", "4i", 0.2511, 0, 0.7049], ["Se", "8j", 0.2261, 0.341, 0.7022]], "relaxed_in": "r²SCAN+rVV10", "before_relaxation": {"source": "a calculated one from the Alexandria database", "space_group": "C2/m", "cell": {"a": 7.625, "b": 13.201, "c": 8.389, "beta": 107.59}, "sites": [["Rb", "2a", 0, 0, 0], ["Rb", "4g", 0, 0.3272, 0], ["Pb", "4h", 0, 0.1658, 0.5], ["Ce", "2d", 0, 0.5, 0.5], ["Se", "4i", 0.2522, 0, 0.7027], ["Se", "8j", 0.2248, 0.3419, 0.7008]]}}, "values": {"formation_energy_eV_per_atom": -1.248, "energy_above_hull_meV_per_atom": 33, "cohesive_energy_eV_per_atom": 3.69, "band_gap_eV": 0.0, "states_at_fermi_level_per_eV_per_atom": 0.56, "unenhanced_sommerfeld_coefficient_mJ_per_K2_per_mol_of_atoms": 1.32, "density_g_per_cm3": 5.54, "volume_Å3_per_atom": 32.1, "magnetic_order": "none", "formation_energy_with_spin_orbit_eV_per_atom": -1.215, "band_gap_with_spin_orbit_eV": 0.0, "states_at_fermi_level_with_spin_orbit_per_eV_per_atom": 0.56, "dimensions_of_bonding": 3, "is_polar": false, "nearest_neighbours_Å": {"Ce–Se": 2.87, "Pb–Se": 3.02, "Rb–Se": 3.39}, "neighbours": {"Rb1": "6 Se (4 at 3.39 and 2 at 3.51 Å) [RbSe₆ octahedron, angles 75 to 105°]", "Rb2": "6 Se (2 at 3.39, 2 at 3.43 and 2 at 3.47 Å) [RbSe₆ octahedron, angles 74 to 103°]", "Pb": "6 Se (4 at 3.02 and 2 at 3.03 Å) [PbSe₆ octahedron, angles 82 to 95°]", "Ce": "6 Se (4 at 2.87 and 2 at 2.88 Å) [CeSe₆ octahedron]", "Se1": "1 Ce at 2.88 Å, 2 Pb at 3.02 Å and 3 Rb (2 at 3.43 and 1 at 3.51 Å)", "Se2": "1 Ce at 2.87 Å, 2 Pb at 3.02 and 3.03 Å and 3 Rb (2 at 3.39 and 1 at 3.47 Å)"}, "lowest_mixture_of_other_formulas": [{"formula": "Rb3PbCe2Se6", "space_group": "C2/m", "share_of_atoms": 0.5, "formation_energy_eV_per_atom": -1.669, "structure_is_from": "Alexandria"}, {"formula": "PbSe", "space_group": "Fm-3m", "share_of_atoms": 0.25, "formation_energy_eV_per_atom": -0.669, "structure_is_from": "the Materials Project"}, {"formula": "Rb2Se2", "space_group": "Pbam", "share_of_atoms": 0.25, "formation_energy_eV_per_atom": -1.117, "structure_is_by_analogy": true}], "energy_above_that_mixture_meV_per_atom": 33}, "notes_on_the_results": {"notes": ["Through its 6 Se, Pb shares edges with 3 Pb and 3 Ce. Through its 6 Se, Ce shares edges with 6 Pb. That count leaves out Rb.", "No lower state came from starting with parallel or opposed spins. The first, coarse run had moments, which died in the relaxation.", "Its Fermi level lies about 0.2 eV below a gap of about 0.7 eV, with 1 hole between them for every 12 atoms."]}, "run_times": {"relaxation_and_ground_state": ["The learned potential PET-MAD, first guess at the structure, which DFT may not use (12 atoms): 10 s on 4 vCPUs (AMD EPYC).", "r²SCAN+rVV10 single point (12 atoms, 3×3×3 k-mesh, spin-polarised): 37 s on 4 vCPUs (Intel Xeon).", "r²SCAN+rVV10 single point, 11 runs: from 7 s (12 atoms, 96 k-points, light settings) to 33 s (24 atoms, 48 k-points, spin-polarised, light settings) on 16 vCPUs (Intel Xeon), summing to 3.5 min.", "r²SCAN+rVV10 relaxation, 2 runs (12 atoms, 100 k-points, spin-polarised, 5 steps): 36 to 55 s each on 16 vCPUs (Intel Xeon).", "r²SCAN+rVV10 single point with band energies (12 atoms, 135 k-points, bands at 196 k-points): 49 s on 16 vCPUs (Intel Xeon).", "r²SCAN+rVV10 single point with density of states (12 atoms, 48 k-points, 384-point k-mesh for the density of states): 12 s on 16 vCPUs (Intel Xeon).", "r²SCAN+rVV10+SOC single point with density of states (12 atoms, 48 k-points, 384-point k-mesh for the density of states): 54 s on 16 vCPUs (Intel Xeon).", "Together these used 1.9 vCPU-hours."]}}